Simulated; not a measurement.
{"formula": "La2ScZn", "space_group": "Imm2", "property": "orbital make-up of the electronic states", "method": {"name": "r²SCAN, with Löwdin's projections of the states", "program": "our DFT code", "known_error": "In our tests on 61 crystals, our DFT code and VASP agreed within 0.05 eV on a centre and 1 point on a share nine times in ten, but another choice of orbitals often changes a share by 10 to 60% of itself, and typically moves a centre by 0.1 eV, or by 0.3 for an early metal's d and 0.7 for a metal's p."}, "notes": ["Our DFT code projects the states on free atoms' orbitals, made orthogonal by Löwdin's method, and our own script averages over energy, so counts and shares are approximate.", "A shell's centre is the mean energy of the middle 80% of its filled states, over all its element's atoms, and its marks are the means around their 10% and 90% points. Its count includes its share of the bonds, so a formally empty shell has one too.", "In our tests against measurement (in arXiv:1505.05245 and arXiv:2007.11150), r²SCAN put the d states of Zn and Cd 1.6 to 3.2 eV too high.", "Energies are from the Fermi level, and states are counted down to −12 eV, or −17 for La 5d, Sc 3d and Zn 3d. A shell may have gaps between its marks, so its centre is a mean and needn't be a level. Weight in a distant band can pull a mark far out, and the centre too.", "Densities of states are of both spins, and are converged to about 5%, except beside narrow peaks and in dips. Those at the Fermi level are averaged over about 0.1 eV, so beside a steep edge they take in its tail.", "The rest of the states lies in shells that aren't named, such as most elements' outer s, or in no orbital, as between the atoms. Most metals' empty p shells aren't projected on, so their neighbours' counts and shares take in part of that weight.", "The d shells of La and Sc are wide enough to take in part of the neighbours' states, so their weight in the filled states and at the Fermi level can be too high.", "The f shell of La is empty in the free atom, so its count is mixed in from other states, and its weight in the filled states and at the Fermi level depends much on the projection."], "caution": "The crystal's structure or ground state is in some doubt; see the notes after the results.", "values": {"filled_shells": {"La 5d": {"electrons_per_atom": 2.6, "centre_eV": -1.13, "lower_mark_eV": -3.2, "upper_mark_eV": -0.2}, "La 4f": {"electrons_per_atom": 0.1, "centre_eV": -0.68, "lower_mark_eV": -2.3, "upper_mark_eV": -0.1}, "Sc 3d": {"electrons_per_atom": 1.7, "centre_eV": -0.86, "lower_mark_eV": -2.7, "upper_mark_eV": -0.2}, "Zn 3d": {"electrons_per_atom": 9.9, "centre_eV": -7.12, "lower_mark_eV": -7.2, "upper_mark_eV": -7.1}}, "states_at_the_fermi_level_per_eV_per_atom": 1.05, "mean_states_per_eV_per_atom_in_ranges_from_the_fermi_level": {"−1.5 to 0 eV": 1.09, "−0.3 to 0 eV": 1.03, "0 to 0.3 eV": 1.07, "0 to 1.5 eV": 1.34}, "shares_at_the_fermi_level_percent": {"La 5d": 51, "Sc 3d": 26, "La 4f": 7, "the rest": 16}, "states_at_the_fermi_level_per_eV_per_atom_of_its_element": {"La 5d": 1.06, "La 4f": 0.14, "Sc 3d": 1.1, "Zn 3d": 0.016}}, "structure": {"cell": {"a": 3.689, "b": 5.436, "c": 11.29}, "sites": [["La", "2a", 0, 0, 0], ["La", "2b", 0, 0.5, 0.2077], ["Sc", "2a", 0, 0, 0.4221], ["Zn", "2b", 0, 0.5, 0.7378]], "relaxed_in": "r²SCAN", "starting_structure": "a calculated one from the Alexandria database"}, "ground_state": {"method": "r²SCAN", "program": "our DFT code", "energy_above_hull_meV_per_atom": 56, "magnetic_order": "antiferromagnetic", "kind_of_order_is_decided_in_this_method": false}, "notes_on_the_results": {"notes": ["Within 1.5 eV of the Fermi level the density of states, per eV and atom and averaged over about 0.1 eV, is highest (2.32) at the upper end of that range. Within 1.5 eV of the Fermi level it is lowest (0.60) at the lower end of that range.", "The remaining notes are on the crystal's structure and ground state.", "The magnetic order is undecided, since the lowest states are too close to rank with confidence. Only some starts reach its moments, and DFT often gives such a metal moments that the real one lacks, so this one's may not be real."]}, "run_times": {"this_property": ["Our DFT code, r²SCAN single point with density of states (8 atoms, 10×10×10 k-mesh, 19×19×19 k-mesh for the density of states, spin-polarised): 13 min on 16 vCPUs (AMD EPYC)."]}}